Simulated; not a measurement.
{"formula": "Y8CuAg2", "space_group": "Cm", "property": "Bader charges", "method": {"name": "r²SCAN, with Bader's analysis of the density", "program": "our DFT code", "known_error": "In our tests on over 100 crystals, our DFT code's and VASP's mean charges of an element differed by 0.01 e in the median, and by about 0.3 e at most, in perchlorates, where our DFT code's match a calculation with all the electrons."}, "notes": ["Sites are numbered by element in the order of the structure's list, and are given only where an element's atoms differ by 0.05 e or more.", "A Bader charge is not an oxidation state: in a salt it's usually smaller, and in an alloy it also counts how the atoms share the space.", "Our own script averages the atoms' charges, and gives any maximum of the density on a bond between two like atoms of a non-metal or metalloid to those atoms.", "Electrons between the atoms, as in an electride, count as an atom's unless the density has a maximum there."], "caution": "The crystal's structure or ground state is in some doubt; see the notes after the results.", "structure": {"cell": {"a": 7.26, "b": 16.745, "c": 5.992, "beta": 121.11}, "sites": [["Y", "2a", 0, 0, 0], ["Y", "2a", 0.4605, 0, 0.6897], ["Y", "4b", -0.0076, 0.1144, 0.4793], ["Y", "4b", 0.219, 0.3034, 0.8112], ["Y", "4b", 0.4346, 0.1191, 0.1467], ["Cu", "2a", 0.7, 0, 0.4676], ["Ag", "4b", 0.2147, 0.2296, 0.3155]], "relaxed_in": "r²SCAN", "starting_structure": "a calculated one from the Alexandria database"}, "values": {"mean_charges_e": {"Y": 0.83, "Cu": -2.47, "Ag": -2.08}, "charges_of_unlike_sites_e": {"Y1": 0.52, "Y2": 0.52, "Y3": 0.92, "Y4": 1.03, "Y5": 0.85}, "mean_basin_volumes_Å3": {"Y": 25.5, "Cu": 33.4, "Ag": 37.4}}, "ground_state": {"method": "r²SCAN", "program": "our DFT code", "energy_above_hull_meV_per_atom": 108, "magnetic_order": "ferromagnetic", "kind_of_order_is_decided_in_this_method": false}, "notes_on_the_results": {"notes": ["The remaining notes are on the crystal's structure and ground state.", "The magnetic order is undecided, since the lowest states are too close to rank with confidence. DFT often gives a metal weak moments that the real one lacks, so this one's may not be real."]}, "run_times": {"this_property": ["Our DFT code, r²SCAN single point with Bader charges, 2 runs (11 atoms, 325 k-points, spin-polarised): 3.0 to 6.2 min each on 16 vCPUs (Intel Xeon)."]}}